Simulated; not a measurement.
{"formula": "BaSrTi2O6", "space_group": "Fm-3m", "property": "a calculation that gave no result", "of": "the paramagnet's gap, local moments and mass enhancement, from its d electrons' repulsion", "method": {"name": "DFT+DMFT, starting from the crystal as relaxed in r²SCAN", "program": "Quantum ESPRESSO 7.5", "settings": {"double_counting": "following", "bands": "pbesol", "kelvin": 600, "anion_u": true}, "in_general": "Dynamical mean-field theory solves open d shells' density–density repulsion by quantum Monte Carlo, without magnetic order, spin–orbit coupling or correlations between atoms. It starts from DFT, with a fixed U lowering anions' p levels. U is from linear response (±0.5 eV), and J 70% of the atom's. Gaps are mostly within 1 eV of measurement (Fe₂O₃'s is nearly doubled), γ within about threefold. Some Mott insulators stay metallic. This calculation starts from PBEsol's bands. In our tests its gaps on r²SCAN's and PBEsol's bands differed by up to about 0.8 eV, either way. On r²SCAN's its γ was lower in 9 of 10 metals, typically by 15%, and so further below measurement in 8. On r²SCAN's bands over a third of the high-spin oxides of Mn, Fe and Co didn't settle, and so got no values. On PBEsol's, the fluoride MnF₂'s gap is 2 to 4 eV too narrow. Quantum ESPRESSO gives the bands and U. TRIQS gives the orbitals and lattice sums, and w2dynamics the Monte Carlo, which TRIQS repeats. Our own scripts run the loop, fit the self-energy, and derive gaps, masses and γ.", "caveats": ["The real crystal has Ba and Sr at random. This is an ordered cubic model of it, in which they alternate."]}, "notes": ["Its times may leave out other runs that it had begun."], "structure": {"cell": {"a": 7.905}, "sites": [["Ba", "4a", 0, 0, 0], ["Sr", "4b", 0.5, 0.5, 0.5], ["Ti", "8c", 0.25, 0.25, 0.25], ["O", "24d", 0, 0.25, 0.25]], "relaxed_in": "r²SCAN", "starting_structure": "a guess, made by putting Sr on some of the Ba sites of a supercell of BaTiO3"}, "notes_on_the_results": {"notes": ["In PBEsol without spin, the d shell of Ti has under 0.25 states in the nearest 1.5 eV of the filled bands or of the empty ones. That is this method's cut-off, so it finds no open shell to correlate."]}, "run_times": {"this_calculation": ["Quantum ESPRESSO, PBEsol ground state with its orbital projections (10 atoms): 15 s on 16 vCPUs (AMD EPYC)."]}}